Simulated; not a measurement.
{"material": "WTeS on WS₂", "family": "stacked monolayers of transition-metal dichalcogenides", "design": {"first": "WS2", "second": "WTeS"}, "what": "The band offsets of one monolayer on another. The barrier for an electron is the second sheet's conduction edge less the first's, and for a hole the first's valence edge less the second's. Where a sheet's two faces are of different elements, the one named last faces the other sheet. A polar sheet's free structure may be given either way up. No sheet's stability was tested. Structures are Cartesian, in Å.", "method": "Each free sheet is relaxed in r²SCAN+rVV10 within its structure type, after a rough relaxation in PBEsol. Its band edges against the vacuum are HSE06's, with r²SCAN's shift by spin–orbit coupling. A slightly strained common cell, relaxed in r²SCAN+rVV10, adds the dipole that joining makes. It stands for a twisted or incommensurate stack, on which the spacing and binding depend. The sheets' mixing of states and screening of each other are left out, as are excitons, and an alloy is one ordered cell. All is in VASP, without spin polarisation.", "check_against_measurements": {"summary": "Five measured barriers for electrons, all between dichalcogenides of Mo, W or Pt, were missed by 0.07 eV on average, and the difference between two that share a sheet by 0.13 eV, against 0.29 for predicting no change. Three are differences of excitons' energies that neglect their binding, so are probably too small (Baranowski 2017, Catanzaro 2023, Zhao 2024), one is converted from a valence offset (Li 2021, with Goryca 2019's gaps), and the only one from tunnelling spectra was missed by 0.26 eV (Zhang 2025). No polar sheet, no sheet of Zr, Hf or Pd, and no gap or binding energy was checked.", "properties": {"barrier for electrons": {"bar": "missed, with only five measured junctions and four independent changes, where it asks for six of each (their error in a change was 0.13 eV, against 0.29 for predicting none)", "least_change_taken_as_resolved": "0.3 eV"}}, "failed": {"barrier for holes": "an error in a change of 1.12 eV, against a bar of 0.35 and 1.07 for predicting no change, mostly through three doubtful measurements among nine"}}, "caution": "Some of these results are doubtful; see the notes after them.", "first": {"name": "WS2", "formula": "WS2", "structure_type": "trigonal prisms, like MoS₂", "edges_against_the_facing_vacuum_eV": {"r2SCAN": {"valence": -5.894, "conduction": -3.929}, "HSE06": {"valence": -6.093, "conduction": -3.777}, "HSE06_with_spin_orbit_shift": {"valence": -5.878, "conduction": -3.834}}, "edges_in_this_cell's_zone": ["K", "K"], "gap_eV": 2.044, "least_direct_gap_eV": 2.044, "vacuum_rise_from_far_to_facing_side_eV": -0.0, "before_relaxing": {"symbols": ["S", "W", "S"], "cell": [[3.1702, 0.0, 0.0], [-1.5851, 2.745474, 0.0], [0.0, 0.0, 17.166287]], "positions": [[0.0, 1.830316, 7.0], [0.0, 0.0, 8.583144], [0.0, 1.830316, 10.166287]]}, "relaxed": {"symbols": ["S", "W", "S"], "cell": [[3.173337, 0.0, 0.0], [-1.586668, 2.74819, 0.0], [0.0, 0.0, 17.126216]], "positions": [[-0.0, 1.832127, 7.0], [-0.0, 0.0, 8.563108], [-0.0, 1.832127, 10.126216]]}}, "second": {"name": "WTeS", "formula": "WTeS", "structure_type": "trigonal prisms, like MoS₂", "edges_against_the_facing_vacuum_eV": {"r2SCAN": {"valence": -5.868, "conduction": -4.512}, "HSE06": {"valence": -6.12, "conduction": -4.383}, "HSE06_with_spin_orbit_shift": {"valence": -6.078, "conduction": -4.428}}, "edges_in_this_cell's_zone": ["0.06 Å⁻¹ from Γ", "K"], "gap_eV": 1.649, "least_direct_gap_eV": 1.746, "vacuum_rise_from_far_to_facing_side_eV": 1.481, "before_relaxing": {"symbols": ["S", "W", "Te"], "cell": [[3.1702, 0.0, 0.0], [-1.5851, 2.745474, 0.0], [0.0, 0.0, 17.635568]], "positions": [[0.0, 1.830316, 7.0], [0.0, 0.0, 8.583144], [0.0, 1.830316, 10.635568]]}, "relaxed": {"symbols": ["S", "W", "Te"], "cell": [[3.349885, 0.0, 0.0], [-1.674943, 2.901086, 0.0], [0.0, 0.0, 17.371237]], "positions": [[-0.0, 1.934057, 7.0], [-0.0, 0.0, 8.476005], [-0.0, 1.934057, 10.371237]]}}, "alignment": "type II, with electrons in WTeS and holes in WS₂, 1.47 eV apart", "barriers_from_first_into_second_eV": {"electron": -0.569, "hole": 0.174}, "stack": {"principal_strains": [[0.0071, 0.0071], [-0.007, -0.007]], "spacing_A": 3.375, "rigid_binding_meV_per_A2": 17.89, "rise_of_second_sheet_by_the_dipole_eV": 0.025, "before_relaxing": {"symbols": ["S", "W", "S", "S", "W", "S", "S", "W", "S", "S", "W", "S", "S", "W", "S", "S", "W", "S", "S", "W", "S", "S", "W", "S", "S", "W", "S", "S", "W", "S", "S", "W", "S", "S", "W", "S", "S", "W", "S", "S", "W", "Te", "S", "W", "Te", "S", "W", "Te", "S", "W", "Te", "S", "W", "Te", "S", "W", "Te", "S", "W", "Te", "S", "W", "Te", "S", "W", "Te", "S", "W", "Te", "S", "W", "Te", "S", "W", "Te"], "cell": [[11.523272, 0.0, 0.0], [5.761637, 9.979448, 0.0], [0.0, 0.0, 23.899453]], "positions": [[10.193665, 7.932382, 7.0], [8.864056, 9.211798, 8.563108], [10.193665, 7.932382, 10.126216], [13.296084, 7.164732, 7.0], [11.966475, 8.444148, 8.563108], [13.296084, 7.164732, 10.126216], [4.875231, 6.397082, 7.0], [15.068895, 7.676499, 8.563108], [4.875231, 6.397082, 10.126216], [7.977651, 5.629432, 7.0], [6.648042, 6.908849, 8.563108], [7.977651, 5.629432, 10.126216], [11.08007, 4.861782, 7.0], [9.750461, 6.141199, 8.563108], [11.08007, 4.861782, 10.126216], [2.659217, 4.094133, 7.0], [12.852881, 5.373549, 8.563108], [2.659217, 4.094133, 10.126216], [5.761637, 3.326483, 7.0], [4.432028, 4.605899, 8.563108], [5.761637, 3.326483, 10.126216], [8.864056, 2.558833, 7.0], [7.534447, 3.838249, 8.563108], [8.864056, 2.558833, 10.126216], [11.966475, 1.791183, 7.0], [10.636866, 3.070599, 8.563108], [11.966475, 1.791183, 10.126216], [3.545623, 1.023533, 7.0], [2.216014, 2.30295, 8.563108], [3.545623, 1.023533, 10.126216], [6.648042, 0.255883, 7.0], [5.318433, 1.5353, 8.563108], [6.648042, 0.255883, 10.126216], [15.512098, 9.467682, 7.0], [8.420852, 0.76765, 8.563108], [15.512098, 9.467682, 10.126216], [7.091246, 8.700032, 7.0], [0.0, 0.0, 8.563108], [7.091246, 8.700032, 10.126216], [13.753818, 6.822966, 13.528216], [14.71409, 8.486207, 15.004221], [13.753818, 6.822966, 16.899453], [10.872999, 5.159725, 13.528216], [11.833272, 6.822965, 15.004221], [10.872999, 5.159725, 16.899453], [10.872999, 1.833242, 13.528216], [11.833272, 3.496483, 15.004221], [10.872999, 1.833242, 16.899453], [7.992182, 6.822966, 13.528216], [8.952455, 8.486207, 15.004221], [7.992182, 6.822966, 16.899453], [7.992181, 3.496483, 13.528216], [8.952454, 5.159724, 15.004221], [7.992181, 3.496483, 16.899453], [7.992181, 0.17, 13.528216], [8.952454, 1.833241, 15.004221], [7.992181, 0.17, 16.899453], [5.111364, 5.159725, 13.528216], [6.071637, 6.822965, 15.004221], [5.111364, 5.159725, 16.899453], [5.111363, 1.833242, 13.528216], [6.071636, 3.496483, 15.004221], [5.111363, 1.833242, 16.899453], [10.873, 8.486207, 13.528216], [6.071636, 0.17, 15.004221], [10.873, 8.486207, 16.899453], [2.230546, 3.496483, 13.528216], [3.190818, 5.159724, 15.004221], [2.230546, 3.496483, 16.899453], [2.230545, 0.17, 13.528216], [3.190818, 1.833241, 15.004221], [2.230545, 0.17, 16.899453], [5.111364, 8.486207, 13.528216], [0.31, 0.17, 15.004221], [5.111364, 8.486207, 16.899453]]}, "relaxed": {"symbols": ["S", "W", "S", "S", "W", "S", "S", "W", "S", "S", "W", "S", "S", "W", "S", "S", "W", "S", "S", "W", "S", "S", "W", "S", "S", "W", "S", "S", "W", "S", "S", "W", "S", "S", "W", "S", "S", "W", "S", "S", "W", "Te", "S", "W", "Te", "S", "W", "Te", "S", "W", "Te", "S", "W", "Te", "S", "W", "Te", "S", "W", "Te", "S", "W", "Te", "S", "W", "Te", "S", "W", "Te", "S", "W", "Te", "S", "W", "Te"], "cell": [[11.523272, 0.0, 0.0], [5.761637, 9.979448, 0.0], [0.0, 0.0, 23.874499]], "positions": [[10.193709, 7.93125, 7.000505], [8.863765, 9.212188, 8.556509], [10.191539, 7.930258, 10.109699], [13.294832, 7.165154, 7.000191], [11.965273, 8.444736, 8.555528], [13.292762, 7.166629, 10.106792], [4.875754, 6.397375, 7.000734], [15.06866, 7.676837, 8.555792], [4.873951, 6.399033, 10.112918], [7.9782, 5.629239, 7.00083], [6.648373, 6.908671, 8.556889], [7.977551, 5.626741, 10.112615], [11.0809, 4.862655, 7.0], [9.749788, 6.140712, 8.555338], [11.081264, 4.85992, 10.10521], [2.659133, 4.094944, 7.000359], [12.853051, 5.373834, 8.554257], [2.661277, 4.097015, 10.108579], [5.761582, 3.326619, 7.001602], [4.433219, 4.606758, 8.556424], [5.76242, 3.326949, 10.116803], [8.863878, 2.558299, 7.000734], [7.534562, 3.83734, 8.556935], [8.86545, 2.557332, 10.113461], [11.965386, 1.790561, 7.000692], [10.636841, 3.069764, 8.554974], [11.969619, 1.79141, 10.111246], [3.545063, 1.02399, 7.000865], [2.216793, 2.303591, 8.555749], [3.546713, 1.023961, 10.114193], [6.647277, 0.255647, 7.000892], [5.318022, 1.53598, 8.557173], [6.646138, 0.256221, 10.113992], [15.513096, 9.467031, 7.000961], [8.420008, 0.767238, 8.556455], [15.510768, 9.469106, 10.113526], [7.091147, 8.701273, 7.001066], [3.8e-05, -0.000203, 8.55741], [7.090886, 8.699499, 10.114251], [13.756821, 6.820493, 13.491211], [14.714936, 8.486642, 14.969283], [13.753637, 6.822938, 16.87435], [10.871836, 5.161625, 13.492792], [11.833672, 6.823423, 14.97049], [10.873124, 5.159731, 16.874499], [10.869402, 1.833583, 13.48623], [11.832599, 3.495875, 14.970133], [10.873149, 1.83335, 16.873961], [7.992887, 6.825022, 13.485585], [8.952626, 8.486456, 14.968894], [7.992241, 6.822919, 16.873894], [7.990146, 3.497776, 13.484601], [8.951194, 5.160132, 14.969937], [7.992338, 3.496565, 16.873979], [7.993579, 0.17068, 13.484603], [8.951942, 1.833773, 14.969543], [7.992204, 0.169873, 16.873923], [5.112144, 5.156647, 13.485113], [6.071343, 6.82269, 14.968686], [5.111177, 5.159883, 16.873938], [5.11242, 1.83262, 13.48346], [6.071169, 3.495805, 14.969979], [5.111231, 1.83322, 16.873905], [10.876608, 8.489026, 13.488115], [6.072453, 0.170404, 14.969975], [10.872939, 8.485926, 16.874156], [2.229246, 3.493366, 13.489636], [3.191184, 5.158539, 14.970103], [2.230395, 3.496674, 16.874265], [2.230743, 0.170552, 13.484088], [3.191099, 1.831998, 14.969616], [2.230481, 0.169969, 16.87376], [5.112302, 8.484996, 13.484028], [0.310007, 0.169805, 14.968272], [5.111308, 8.486235, 16.873714]]}}, "notes_on_the_results": {"warnings": ["One barrier is too near zero for this method to settle the type of alignment."]}, "run_times": ["r²SCAN+rVV10 relaxation of a free sheet in VASP, on 10×10 k-points, 2 runs (3 atoms): 177 to 247 s each on 16 vCPUs (AMD EPYC, Intel Xeon).", "r²SCAN and HSE06 bands of a free sheet in VASP, on 18×18 k-points, 2 runs (3 atoms): 328 to 421 s each on 16 vCPUs (AMD EPYC).", "r²SCAN bands of a free sheet with spin–orbit coupling in VASP, on 36×36 k-points, 2 runs (3 atoms): 400 to 406 s each on 16 vCPUs (AMD EPYC, Intel Xeon).", "r²SCAN+rVV10 search for the stack's spacing in VASP, on 2×2 k-points (75 atoms): 2,178 s on 60 vCPUs (AMD EPYC).", "r²SCAN+rVV10 relaxation of the stack in VASP, on 2×2 k-points (75 atoms): 1,500 s on 60 vCPUs (AMD EPYC).", "r²SCAN+rVV10 energy and dipole of the stack in VASP, on 2×2 k-points (75 atoms): 2,213 s on 60 vCPUs (Intel Xeon).", "r²SCAN+rVV10 energy and dipole of the stack's lower sheet in VASP, on 2×2 k-points (39 atoms): 433 s on 60 vCPUs (AMD EPYC).", "r²SCAN+rVV10 energy and dipole of the stack's upper sheet in VASP, on 2×2 k-points (36 atoms): 221 s on 60 vCPUs (Intel Xeon)."]}